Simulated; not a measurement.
{"formula": "C2H6NaO3PSe", "space_group": "P2_1/c", "property": "orbital make-up of the electronic states", "method": {"name": "r²SCAN+rVV10, with Löwdin's projections of the states", "program": "our DFT code", "known_error": "In our tests on 61 crystals, our DFT code and VASP agreed within 0.05 eV on a centre and 1 point on a share nine times in ten, but another choice of orbitals often changes a share by 10 to 60% of itself, and typically moves a centre by 0.1 eV, or by 0.3 for an early metal's d and 0.7 for a metal's p."}, "notes": ["Our DFT code projects the states on free atoms' orbitals, made orthogonal by Löwdin's method, and our own script averages over energy, so counts and shares are approximate.", "A shell's centre is the mean energy of the middle 80% of its filled states, over all its element's atoms, and its marks are the means around their 10% and 90% points. Its count includes its share of the bonds, so a formally empty shell has one too.", "What a shell has below the lowest energy that is counted, as in the 2s bands of N, O and F, is left out, so its count can be short.", "Energies are from the valence-band top, and states are counted down to −12 eV. A shell may have gaps between its marks, so its centre is a mean and needn't be a level. Weight in a distant band can pull a mark far out, and the centre too.", "The shares of the highest filled and the lowest empty state are means over any states that are degenerate with them. Those within 0.3 eV can differ, since a flatter band nearby can outweigh that state.", "The rest of the states lies in shells that aren't named, such as most elements' outer s, or in no orbital, as between the atoms. At the lowest empty state it is so large that the named shells are a poor description. Most metals' empty p shells aren't projected on, so their neighbours' counts and shares take in part of that weight.", "These states are calculated without spin–orbit coupling, which would split Se 4p.", "The remaining notes are on the crystal's structure and ground state.", "The gap in r²SCAN+rVV10 is typically 20 to 30% too narrow, by our tests."], "structure": {"cell": {"a": 10.811, "b": 8.912, "c": 6.524, "beta": 93.95}, "sites": [["Na", "4e", 0.0266, 0.2203, 0.4136], ["H", "4e", 0.2503, 0.0953, 0.3486], ["H", "4e", 0.1741, 0.5777, 0.782], ["H", "4e", 0.3269, -0.0431, 0.2066], ["H", "4e", 0.3382, 0.1953, 0.6503], ["H", "4e", 0.452, 0.1688, 0.8613], ["H", "4e", 0.4874, 0.1211, 0.607], ["C", "4e", 0.2374, 0.4919, 0.7322], ["C", "4e", 0.4144, 0.126, 0.7139], ["P", "4e", 0.165, 0.5165, 0.3393], ["O", "4e", 0.1008, 0.6616, 0.3768], ["O", "4e", 0.1035, 0.0936, 0.6918], ["O", "4e", 0.1878, 0.0803, 0.0472], ["Se", "4e", 0.3542, 0.5798, 0.2484]], "relaxed_in": "r²SCAN+rVV10", "starting_structure": "a measured one from the Crystallography Open Database"}, "values": {"filled_shells": {"H 1s": {"electrons_per_atom": 0.7, "centre_eV": -5.37, "lower_mark_eV": -9.7, "upper_mark_eV": -2.5}, "C 2p": {"electrons_per_atom": 3.2, "centre_eV": -5.22, "lower_mark_eV": -7.4, "upper_mark_eV": -2.9}, "P 3p": {"electrons_per_atom": 1.4, "centre_eV": -5.55, "lower_mark_eV": -9.6, "upper_mark_eV": -3.1}, "O 2p": {"electrons_per_atom": 4.8, "centre_eV": -3.5, "lower_mark_eV": -6.9, "upper_mark_eV": -1.6}, "Se 4p": {"electrons_per_atom": 4.2, "centre_eV": -1.76, "lower_mark_eV": -5.6, "upper_mark_eV": -0.1}}, "shares_within_0.3_eV_of_the_valence_band_top_percent": {"Se 4p": 85, "O 2p": 7, "H 1s": 4, "C 2p": 2, "P 3p": 1, "the rest": 2}, "shares_within_0.3_eV_of_the_conduction_band_bottom_percent": {"Se 4p": 31, "H 1s": 9, "C 2p": 9, "P 3p": 6, "O 2p": 5, "the rest": 39}, "shares_of_the_highest_filled_state_percent": {"Se 4p": 85, "O 2p": 6, "H 1s": 4, "C 2p": 3, "P 3p": 1, "the rest": 1}, "shares_of_the_lowest_empty_state_percent": {"Se 4p": 32, "H 1s": 9, "C 2p": 6, "P 3p": 5, "O 2p": 4, "the rest": 43}}, "ground_state": {"method": "r²SCAN+rVV10", "program": "our DFT code", "energy_above_hull_meV_per_atom": 128, "magnetic_order": "none"}, "notes_on_the_results": {"notes": ["The remaining notes are on the crystal's structure and ground state.", "Its volume ends 8% smaller than in the measured structure from which it began. The calculation leaves out thermal and zero-point expansion."]}, "run_times": {"this_property": ["Our DFT code, r²SCAN+rVV10 single point with density of states (56 atoms, 36 k-points, 378-point k-mesh for the density of states): 93 s on 16 vCPUs (AMD EPYC)."]}}